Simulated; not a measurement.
{"formula": "LaS2", "space_group": "Pnma", "property": "refractive index and optical absorption", "method": {"name": "r²SCAN by independent particles, moved to HSE06's gap, without excitons, local fields, phonons or spin–orbit coupling", "program": "dft", "known_error": "In our tests on 54 crystals with direct gaps over 1.2 eV, it missed the refractive index measured below the gap by 3% on average, while Abbe numbers were about a quarter too high, and absorption near the edge was often only half the measured."}, "notes": ["Local fields, which are strong in a molecule or a molecular ion, would lower the index most along its bonds, and can halve the birefringence. r²SCAN misplaces the f levels of La, so the transitions from or to them are unreliable.", "The onsets share the error of HSE06's gap. In our tests on 150 semiconductors to which it gave 1 to 4 eV, HSE06 missed the measured gap by 0.3 eV on average, and was up to about 1 eV too narrow in ionic ones."], "caution": "Some of these results are doubtful; see the notes after them.", "structure": {"cell": {"a": 8.183, "b": 16.423, "c": 4.165}, "sites": [["La", "8d", 0.13, 0.1117, 0.216], ["S", "4c", 0.0995, 0.25, 0.6592], ["S", "4c", 0.3939, 0.25, 0.143], ["S", "8d", 0.1255, 0.5672, 0.2378]], "relaxed_in": "r²SCAN", "starting_structure": "a measured one from the Crystallography Open Database"}, "values": {"refractive_index_at_long_wavelengths": 2.7, "electronic_permittivity": 7.27, "refractive_index_at_589_nm": 2.93, "refractive_index_at_589_nm_by_polarisation": {"along a": 3.13, "along b": 2.75, "along c": 2.91}, "birefringence_at_long_wavelengths": 0.239, "birefringence_at_589_nm": 0.373, "abbe_number": null, "onset_of_direct_absorption_at_1_per_μm_eV": 2.81, "onset_above_band_gap_eV": 1.51, "onset_of_direct_absorption_at_10_per_μm_eV": 2.88, "direct_absorption_at_589_nm_per_μm": 0.0061, "efficiency_of_an_ideal_solar_cell_0.5_μm_thick_by_direct_absorption_percent": 3.5}, "ground_state": {"method": "r²SCAN", "program": "dft", "energy_above_hull_meV_per_atom": 0, "magnetic_order": "none"}, "notes_on_the_results": {"notes": ["Every transition is moved up by 0.43 eV, which makes the least direct gap 1.89 eV, as in HSE06. The band gap in HSE06 is 1.30 eV, and without phonons nothing is absorbed between the two.", "The transition across r²SCAN's least direct gap, at Γ, is forbidden or nearly so: its Kane energy 2|p|²/m is under 0.01 eV. The first transition at that point whose mean Kane energy is 1 eV or more lies 1.26 eV higher.", "Direct absorption that is under 1 per μm, but can still matter in a thick piece, begins at the least direct gap of 1.89 eV.", "The polarisations' onsets lie close together: their spread, from where one reaches 1 per μm to where all do, is 0.08 eV.", "Up to 9 eV, the mean ε₂, smoothed, has peaks of 3.9 at 3.1 eV, 10 at 4.8 eV and 9.9 at 6.2 eV.", "Light of 589 nm lies above the direct gap, so the index there is the real part of a complex one, which we haven't tested and which can change fast with the wavelength. The mean index rises by 0.2642 from 656 to 486 nm, for an Abbe number of 7.3, which doesn't count, since the crystal absorbs at or near those wavelengths.", "Sunlight (AM1.5G) offers 35.8 mA/cm² above the band gap of 1.30 eV, of which a film 500 nm thick on a mirror, with no reflection at its front, absorbs 4.1 by direct transitions. With only the radiative loss of a perfect absorber with that gap, a film's efficiency would be 3.5%. With so indirect a gap a real film also absorbs with a phonon's help, as silicon does, and could be far more efficient.", "The remaining notes are on the crystal's structure and ground state.", "At its size, the gap in r²SCAN is typically 20 to 40% too narrow, by our tests, and can be under half the real one."]}, "run_times": {"this_property": ["HSE06 single point with band energies (24 atoms, 30 k-points, bands at 1 k-point): 36 s on 32 vCPUs (AMD EPYC).", "r²SCAN single point with independent-particle optics, 2 runs (24 atoms, 72 k-points): 27 s (1 k-point for the optics, 131 empty bands) and 8.3 min (200 empty bands) on 16 vCPUs (AMD EPYC).", "Together these used 2.7 vCPU-hours."]}}